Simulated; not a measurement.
{"formula": "Ti3V3Sn2", "space_group": "R32", "property": "Bader charges", "method": {"name": "r²SCAN, with Bader's analysis of the density", "program": "our DFT code", "known_error": "In our tests on over 100 crystals, our DFT code's and VASP's mean charges of an element differed by 0.01 e in the median, and by about 0.3 e at most, in perchlorates, where our DFT code's match a calculation with all the electrons."}, "notes": ["A Bader charge is not an oxidation state: in a salt it's usually smaller, and in an alloy it also counts how the atoms share the space.", "Our own script averages the atoms' charges, and gives any maximum of the density on a bond between two like atoms of a non-metal or metalloid to those atoms.", "Electrons between the atoms, as in an electride, count as an atom's unless the density has a maximum there.", "The values leave out spin–orbit coupling.", "The remaining notes are on the crystal's structure and ground state.", "r²SCAN can give a metal moments that are too large, or that the real one lacks, and can choose the wrong order.", "r²SCAN's large moments on V made several metals' volumes over 5% too large in our tests."], "caution": "The crystal's structure or ground state is in some doubt; see the notes after the results.", "structure": {"cell": {"a": 7.318, "c": 8.754}, "sites": [["Ti", "9d", 0.254, 0, 0], ["V", "9e", 0.7411, 0, 0.5], ["Sn", "6c", 0, 0, 0.255]], "relaxed_in": "r²SCAN", "starting_structure": "a calculated one from the Open Quantum Materials Database"}, "values": {"mean_charges_e": {"Ti": 0.85, "V": 0.16, "Sn": -1.51}, "mean_basin_volumes_Å3": {"Ti": 12.7, "V": 15.2, "Sn": 25.8}}, "ground_state": {"method": "r²SCAN", "program": "our DFT code", "energy_above_hull_meV_per_atom": 102, "magnetic_order": "antiferromagnetic"}, "notes_on_the_results": {"notes": ["The remaining notes are on the crystal's structure and ground state.", "In its magnetic order, a distortion shifts atoms by up to 0.05 Å, which is averaged out in the structure that is given."]}, "run_times": {"this_property": ["Our DFT code, r²SCAN single point with Bader charges (32 atoms, 200 k-points, spin-polarised): 2.2 min on 16 vCPUs (AMD EPYC)."]}}